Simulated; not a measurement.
{"series": "MoCl4* + SiCl3* → MoCl3* + SiCl4*, on the clean faces of conductors", "what_changes": "the face", "about": "These values are gathered from the members' own records, and the series may have further members that aren't given here. A pair of members is compared in the methods that have both. The methods disagree on it if two put it in opposite orders, each by more than any stated margin, and it's otherwise too close to tell if one is within that margin. Signs are counted likewise. A percentage is null where the mean size is within the margin. Agreement between methods doesn't show that they're right.", "quantities": [{"quantity": "the reaction's energy, in eV", "methods_and_checks": ["Plane-wave PAW DFT. rev-vdW-DF2 made the structures and vibrations, from starts that learned potentials proposed, and r²SCAN+rVV10, optB88-vdW and RPBE are single points on those structures. optB88-vdW is close kin to rev-vdW-DF2, so their agreement shows little, and RPBE has no dispersion, so it binds large fragments too weakly. A star marks what is adsorbed. Each fragment is alone in its cell on a clean face, where a film that grows is crowded and rough. Energies are electronic, with no zero-point energy unless they say so. Against 9 binding energies of H, O and small molecules on Ru, Rh and Ir, derived from measurements, the mean absolute error was 0.33 eV (29% of the mean size) in rev-vdW-DF2, 0.49 (43%) in r²SCAN+rVV10, 0.33 (29%) in optB88-vdW and 0.29 (25%) in RPBE. In rev-vdW-DF2, all of them were too strong. RPBE's error is mostly that of NH₃ and two alkanes, which it binds too weakly or not at all. In rev-vdW-DF2, 7 differences between them of over 0.2 eV (0.61 on average) were 25% off, and 100% had the right sign. So rev-vdW-DF2 missed our pass mark (0.2 eV and 25%, with differences under 50% off and 85% right in sign). Trends between faces are barely tested. No measured case had a halogen, a precursor or a large ligand, or was on Mo or a compound. In all 26 whole reactions that were checked against tabulated enthalpies (of metal halides, carbonyls and RuO₄), all four methods put the way from the gaseous precursor to the film too far uphill, by a mean 1.6 to 1.9 eV a molecule (47% to 57% of the mean size). Their spread doesn't show this error, and how it's shared among the steps is unknown."], "members": [{"member": "Mo₃Si(110)", "note": "SiCl4* is taken as it lands from the gas, with no full bond from its Si to the slab. A form with one may be much lower, and may be the one in which it lands on another face.", "rev-vdW-DF2": 0.75, "r²SCAN+rVV10": 0.57, "optB88-vdW": 0.74, "RPBE": 0.35}, {"member": "Mo₅Si₃(110)", "note": "SiCl4* is taken as it lands from the gas, with no full bond from its Si to the slab. A form with one may be much lower, and may be the one in which it lands on another face. MoCl4* is 0.79 eV higher in rev-vdW-DF2 in the lowest pose found with no bond past the usual limit.", "rev-vdW-DF2": 0.26, "r²SCAN+rVV10": 0.14, "optB88-vdW": 0.16, "RPBE": -0.47}, {"member": "hexagonal MoSi₂(10-11)", "note": "SiCl4* is taken as it lands from the gas, with no full bond from its Si to the slab. A form with one may be much lower, and may be the one in which it lands on another face. MoCl4* moves an atom of the slab by 0.96 Å, so it doesn't simply lie on the face as that was cut. MoCl3* moves an atom of the slab by 0.91 Å, so it doesn't simply lie on the face as that was cut.", "rev-vdW-DF2": -0.24, "r²SCAN+rVV10": -0.2, "optB88-vdW": -0.31, "RPBE": -0.56}, {"member": "tetragonal MoSi₂(110)", "rev-vdW-DF2": 0.85, "r²SCAN+rVV10": 0.8, "optB88-vdW": 0.78, "RPBE": 0.7}, {"member": "tetragonal MoSi₂(112)", "note": "SiCl4* is taken as it lands from the gas, with no full bond from its Si to the slab. A form with one may be much lower, and may be the one in which it lands on another face.", "rev-vdW-DF2": -0.67, "r²SCAN+rVV10": -0.63, "optB88-vdW": -0.53, "RPBE": -0.93}]}, {"quantity": "the barrier, as the rise from the reactants to the highest of them, the top and the products, in eV"}]}